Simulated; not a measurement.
{"material": "amorphous SiO₂/largely crystalline HfO₂ with an oxide layer of 75% Dy and 25% Zr", "family": "dipole layers between amorphous silica and largely crystalline hafnia", "design": {"dopant": "Dy", "codopant": "Zr", "share": 25}, "added_cations_1e14_per_cm2": {"Dy": 5.44, "Zr": 1.81}, "method": "Learned potentials made this structure. NEP89 quenched the two films, and PET-MAD relaxed them, and then, with every mass set to 25 u, melted the middle of the stack at 5000 K, held it at 3200 K for 4.5 ps, cooled it to 1400 K in 9 ps and then to 100 K, and relaxed it. r²SCAN in our DFT code at 500 eV (PAW, Γ point, dipole correction) then relaxed it for up to 12 steps, towards 0.12 eV/Å. Atoms tagged 0 stayed where the potentials put them, and those tagged 2 moved as one body. The undoped stacks' and crystalline oxides' values were calculated beforehand in our DFT code, with the same PAW files. A threshold shift is the vacuum step of a blank, which is the same stack with a layer of HfO₂, less this stack's. The learned potential is poor for open 4f shells, so it melted Y in place of Dy, and only the DFT relaxation tells the two apart. There Dy is trivalent, with its 4f electrons held in the core, so their levels are left out of the gap.", "check_against_measurements": "This method missed its check: for six elements, differences between mean shifts were 0.32 V off, where 0.25 was allowed and predicting no change gives 0.44. That supports a large change's direction, and not its size. The other quantities are unchecked. Measured with Dy alone, in other stacks: about −0.25 V from a 1 nm cap, of which an unknown share reached the interface (Van Elshocht et al., Journal of Vacuum Science and Technology B 27, 209, 2009). No measured shift was compared for Zr.", "limits": "There is no silicon channel, gate metal or fixed charge, and the layer was put at the interface by hand. The potentials have no explicit long-range electrostatics. PET-MAD's energies favour large dipoles more than r²SCAN's do, so it probably exaggerates differences between layers. The slab's free faces can set its gap. The melt's height is fixed by an assumed volume for each oxide, which the added thickness mostly repeats.", "note": "This is one small glass. Its step scatters from glass to glass by 0.6 to 1.2 V, depending on the layer, so only the mean of many is a prediction. A state's shares are as our DFT code divides it among the atoms, and another division would give other shares.", "caution": "Some of these results are doubtful; see the notes after them.", "zero_of_the_shifts": "The blank only adds HfO₂ to HfO₂, which should shift nothing, yet its vacuum step lies 0.26 ± 0.05 V from that of the stack with no layer, for an unknown cause. So the zero of these shifts is unsure by about that much, and those from the blank were mostly more negative than the measured ones.", "threshold_shift_of_all_cells_V": {"mean": -0.361, "standard_error": 0.074, "cells": 127, "mean_from_the_stack_with_no_layer": -0.1}, "r2SCAN": {"vacuum_step_hafnia_less_silica_eV": -1.015, "slab_gap_eV": 4.383, "highest_filled_state_shares": {"O": 0.95, "Si": 0.01, "Hf": 0.02, "Dy": 0.02, "Zr": 0.0}, "lowest_empty_state_shares": {"O": 0.62, "Si": 0.18, "Hf": 0.05, "Dy": 0.13, "Zr": 0.03}, "threshold_shift_V": 0.247, "largest_force_left_eV_per_angstrom": 0.081, "dopants": {"Dy": {"effective_coordination_number": 4.94, "oxygen_bond_angstrom": 2.231, "share_of_its_oxygens_on_Si": 0.4, "share_of_its_oxygens_on_Hf": 0.5}, "Zr": {"effective_coordination_number": 5.5, "oxygen_bond_angstrom": 2.081, "share_of_its_oxygens_on_Si": 0.33, "share_of_its_oxygens_on_Hf": 0.58}}, "Si_O_Si_bridges": 42, "oxygens_on_one_Si": 12, "O_O_bonds": 0}, "structure_from_the_learned_potentials": {"cell_angstrom": [10.5, 10.5, 29.0], "elements": "O Si Si O O Si Si O O Si O O O O O O Si Si O O O O O Si O O O O O Si O O Si Si Si O O O O O Si O Si O O Si O Si O O O O O O Si Si Si O Si O Si O O O O O Si Si Si O O O O O Hf O O O O O Hf O Hf O Hf O O O O Hf O O O O O Hf O Hf Hf O Hf O O Hf Hf O O O O Hf O O Hf O O Hf Hf O Hf Hf O Hf Hf O O O Hf O O O O Hf O Hf O O Hf Hf O O O O O O O O O Dy O O Dy O Dy O O O Dy O O O Dy Dy Zr O Zr", "tags": "100010010110110111110011000011111010011100101100100110011100101100100111222212212121221211222221122221211212112212211212111111212112211222111111111111111111111111111", "positions_angstrom": [[9.755, 5.67, 11.38], [0.858, 0.258, 6.447], [0.683, 7.931, 6.099], [0.767, 7.976, 7.729], [3.921, 3.641, 9.383], [5.648, 7.048, 6.354], [1.409, 3.101, 6.512], [4.789, 6.186, 12.699], [6.904, 7.275, 5.301], [4.869, 2.378, 9.926], [2.824, 0.892, 12.387], [8.52, 2.298, 7.974], [4.772, 2.606, 11.555], [1.628, 2.504, 10.741], [2.857, 6.079, 7.819], [3.655, 1.333, 9.463], [7.234, 4.9, 15.656], [1.347, 1.539, 12.05], [1.443, 7.197, 12.055], [2.244, 8.334, 9.51], [10.346, 3.455, 6.254], [1.143, 9.414, 5.565], [4.803, 1.866, 13.9], [9.624, 9.794, 11.314], [4.306, 6.373, 5.698], [8.108, 4.556, 6.753], [7.948, 8.412, 7.386], [8.141, 2.042, 5.501], [8.01, 10.158, 11.206], [7.719, 2.697, 9.357], [8.557, 3.474, 10.57], [6.12, 8.146, 11.593], [5.497, 6.638, 11.309], [8.178, 8.204, 5.765], [6.466, 9.63, 10.996], [1.36, 10.481, 7.97], [1.685, 6.778, 5.571], [1.758, 5.696, 10.06], [6.295, 9.472, 9.38], [8.963, 3.171, 18.167], [8.206, 0.493, 6.055], [6.148, 6.028, 7.502], [0.556, 1.014, 14.98], [6.993, 0.261, 7.15], [6.34, 6.01, 14.878], [4.434, 1.26, 12.452], [1.627, 2.932, 8.099], [8.802, 3.104, 6.578], [10.15, 9.355, 9.809], [5.395, 8.51, 7.083], [6.852, 3.969, 9.004], [0.736, 2.012, 13.584], [4.35, 6.685, 10.097], [9.749, 0.4, 6.569], [2.838, 5.842, 6.225], [2.567, 2.629, 9.388], [8.407, 5.188, 10.601], [6.907, 5.681, 11.167], [6.639, 9.308, 7.818], [1.596, 1.596, 5.879], [0.973, 5.763, 11.494], [2.412, 4.269, 5.939], [0.132, 0.569, 11.601], [6.401, 1.768, 9.705], [9.667, 7.594, 5.576], [8.064, 9.692, 5.06], [2.817, 6.759, 9.359], [0.899, 9.18, 8.82], [7.376, 5.182, 8.07], [8.468, 5.838, 9.085], [1.318, 4.608, 12.55], [4.016, 4.697, 15.955], [4.628, 6.584, 22.129], [4.298, 8.334, 23.94], [3.149, 10.084, 23.514], [7.107, 4.834, 23.893], [8.471, 5.054, 19.718], [9.551, 8.337, 23.937], [7.149, 10.087, 21.934], [6.149, 2.886, 18.374], [0.486, 1.334, 22.407], [1.224, 4.314, 15.98], [5.742, 4.833, 22.415], [8.774, 10.081, 18.065], [3.152, 3.084, 23.511], [1.854, 4.839, 23.89], [1.152, 2.559, 18.105], [7.155, 6.578, 21.932], [9.949, 1.593, 15.994], [7.436, 10.138, 19.788], [4.625, 3.084, 22.12], [4.624, 10.087, 22.129], [9.876, 6.588, 22.124], [1.853, 1.334, 23.88], [9.55, 4.839, 23.94], [2.055, 10.107, 19.779], [5.958, 10.133, 18.337], [8.405, 6.584, 23.517], [5.74, 1.336, 22.418], [9.548, 1.33, 23.935], [8.404, 3.085, 23.522], [8.56, 1.368, 19.844], [1.9, 3.088, 21.927], [2.003, 2.906, 19.854], [4.775, 1.365, 18.721], [7.156, 3.085, 21.935], [3.926, 8.07, 16.669], [9.876, 3.088, 22.131], [0.686, 1.302, 20.273], [2.346, 9.539, 16.328], [9.87, 10.084, 22.119], [7.109, 8.334, 23.885], [9.278, 5.142, 17.769], [1.9, 10.081, 21.926], [1.904, 6.584, 21.927], [7.527, 3.141, 19.778], [7.326, 6.782, 19.752], [4.294, 1.339, 23.939], [4.685, 8.484, 18.554], [3.152, 6.583, 23.515], [3.172, 8.298, 19.865], [9.954, 1.373, 18.212], [1.854, 6.561, 19.769], [5.785, 6.803, 18.38], [1.145, 4.74, 20.324], [8.529, 7.035, 17.95], [0.491, 4.838, 22.412], [1.06, 8.181, 16.911], [1.857, 8.336, 23.884], [6.064, 1.306, 20.343], [0.67, 8.328, 20.102], [8.403, 10.084, 23.516], [7.106, 1.338, 23.894], [9.962, 8.456, 18.378], [5.988, 8.423, 20.299], [4.296, 4.83, 23.934], [0.49, 8.338, 22.409], [5.738, 8.335, 22.415], [4.577, 1.6, 16.71], [6.771, 3.488, 14.942], [5.924, 4.844, 20.165], [0.554, 6.532, 14.683], [2.746, 8.529, 14.534], [2.053, 1.024, 15.674], [3.369, 10.171, 18.11], [5.383, 0.088, 11.799], [3.264, 1.238, 20.114], [2.103, 6.257, 16.409], [6.986, 4.93, 17.252], [0.812, 10.249, 18.172], [5.012, 7.909, 14.598], [0.476, 6.195, 18.249], [4.982, 4.348, 13.962], [9.786, 8.744, 12.479], [0.462, 9.928, 14.739], [5.943, 9.702, 14.872], [0.053, 4.415, 14.278], [3.225, 5.931, 18.477], [3.644, 3.299, 18.658], [8.545, 8.414, 20.028], [2.75, 2.891, 16.584], [6.189, 1.181, 15.482], [5.106, 4.83, 18.244], [8.865, 5.021, 15.67], [0.853, 8.148, 13.659]]}, "structure_after_r2SCAN": {"cell_angstrom": [10.5, 10.5, 29.0], "elements": "O Si Si O O Si Si O O Si O O O O O O Si Si O O O O O Si O O O O O Si O O Si Si Si O O O O O Si O Si O O Si O Si O O O O O O Si Si Si O Si O Si O O O O O Si Si Si O O O O O Hf O O O O O Hf O Hf O Hf O O O O Hf O O O O O Hf O Hf Hf O Hf O O Hf Hf O O O O Hf O O Hf O O Hf Hf O Hf Hf O Hf Hf O O O Hf O O O O Hf O Hf O O Hf Hf O O O O O O O O O Dy O O Dy O Dy O O O Dy O O O Dy Dy Zr O Zr", "tags": "100010010110110111110011000011111010011100101100100110011100101100100111222212212121221211222221122221211212112212211212111111212112211222111111111111111111111111111", "positions_angstrom": [[9.776, 5.647, 11.338], [0.858, 0.258, 6.447], [0.683, 7.931, 6.099], [0.767, 7.976, 7.729], [3.947, 3.592, 9.369], [5.648, 7.048, 6.354], [1.409, 3.101, 6.512], [4.804, 6.078, 12.63], [6.904, 7.275, 5.301], [4.903, 2.319, 9.868], [2.929, 0.716, 12.259], [8.52, 2.298, 7.974], [4.808, 2.523, 11.502], [1.678, 2.328, 10.647], [2.857, 6.079, 7.819], [3.72, 1.276, 9.343], [7.567, 4.685, 15.358], [1.452, 1.362, 11.944], [1.566, 7.087, 11.923], [2.254, 8.35, 9.495], [10.346, 3.455, 6.254], [1.143, 9.414, 5.565], [4.877, 1.781, 13.826], [9.683, 9.634, 11.328], [4.306, 6.373, 5.698], [8.108, 4.556, 6.753], [7.948, 8.412, 7.386], [8.141, 2.042, 5.501], [8.071, 10.014, 11.276], [7.729, 2.697, 9.35], [8.577, 3.455, 10.551], [6.116, 8.056, 11.589], [5.484, 6.561, 11.247], [8.178, 8.204, 5.765], [6.533, 9.53, 11.005], [1.36, 10.481, 7.97], [1.685, 6.778, 5.571], [1.698, 5.674, 9.905], [6.36, 9.418, 9.391], [9.383, 2.947, 17.935], [8.206, 0.493, 6.055], [6.148, 6.028, 7.502], [0.825, 0.825, 14.828], [6.993, 0.261, 7.15], [6.68, 5.799, 14.575], [4.502, 1.157, 12.388], [1.627, 2.932, 8.099], [8.802, 3.104, 6.578], [10.126, 9.289, 9.776], [5.395, 8.51, 7.083], [6.852, 3.969, 9.004], [0.937, 1.877, 13.473], [4.329, 6.659, 10.063], [9.749, 0.4, 6.569], [2.838, 5.842, 6.225], [2.615, 2.561, 9.324], [8.424, 5.166, 10.585], [6.904, 5.616, 11.133], [6.639, 9.308, 7.818], [1.596, 1.596, 5.879], [0.988, 5.691, 11.367], [2.412, 4.269, 5.939], [0.206, 0.403, 11.587], [6.44, 1.738, 9.666], [9.667, 7.594, 5.576], [8.064, 9.692, 5.06], [2.793, 6.765, 9.333], [0.899, 9.18, 8.82], [7.376, 5.182, 8.07], [8.469, 5.835, 9.077], [1.384, 4.454, 12.288], [4.383, 4.475, 15.703], [5.073, 6.326, 21.847], [4.743, 8.076, 23.658], [3.595, 9.826, 23.232], [7.552, 4.576, 23.612], [8.88, 4.833, 19.42], [9.996, 8.079, 23.655], [7.595, 9.829, 21.652], [6.559, 2.63, 18.096], [0.931, 1.076, 22.126], [1.586, 4.068, 15.776], [6.188, 4.575, 22.134], [9.199, 9.842, 17.83], [3.598, 2.826, 23.23], [2.3, 4.581, 23.608], [1.587, 2.294, 17.832], [7.601, 6.32, 21.65], [10.252, 1.408, 15.856], [7.856, 9.892, 19.514], [5.071, 2.826, 21.839], [5.069, 9.829, 21.848], [10.322, 6.33, 21.842], [2.298, 1.076, 23.598], [9.996, 4.581, 23.658], [2.472, 9.854, 19.512], [6.374, 9.878, 18.065], [8.851, 6.326, 23.235], [6.186, 1.078, 22.137], [9.994, 1.072, 23.654], [8.849, 2.827, 23.24], [8.972, 1.13, 19.598], [2.345, 2.83, 21.646], [2.43, 2.66, 19.571], [5.189, 1.111, 18.469], [7.601, 2.827, 21.654], [4.29, 7.838, 16.396], [10.321, 2.83, 21.85], [1.108, 1.051, 19.989], [2.709, 9.337, 16.133], [10.315, 9.826, 21.837], [7.554, 8.076, 23.604], [9.684, 4.913, 17.494], [2.345, 9.823, 21.645], [2.35, 6.326, 21.646], [7.936, 2.905, 19.497], [7.732, 6.54, 19.469], [4.74, 1.081, 23.658], [5.104, 8.236, 18.286], [3.598, 6.325, 23.233], [3.587, 8.04, 19.586], [10.365, 1.142, 18.004], [2.265, 6.31, 19.498], [6.179, 6.554, 18.109], [1.563, 4.484, 20.039], [8.922, 6.795, 17.658], [0.936, 4.58, 22.131], [1.418, 7.949, 16.61], [2.302, 8.078, 23.602], [6.492, 1.048, 20.067], [1.09, 8.084, 19.82], [8.849, 9.826, 23.234], [7.552, 1.08, 23.613], [10.36, 8.205, 18.106], [6.406, 8.181, 20.016], [4.742, 4.572, 23.653], [0.935, 8.08, 22.127], [6.184, 8.077, 22.134], [4.947, 1.313, 16.477], [7.114, 3.284, 14.611], [6.348, 4.591, 19.887], [0.882, 6.281, 14.527], [3.013, 8.378, 14.3], [2.357, 0.792, 15.428], [3.783, 9.916, 17.87], [5.472, 0.028, 11.739], [3.68, 0.99, 19.852], [2.481, 6.016, 16.173], [7.323, 4.671, 16.949], [1.238, 10.002, 17.885], [5.284, 7.743, 14.343], [0.882, 5.965, 17.978], [5.279, 4.184, 13.718], [9.902, 8.541, 12.438], [0.643, 9.767, 14.55], [6.207, 9.569, 14.501], [0.346, 4.175, 14.116], [3.624, 5.677, 18.207], [4.056, 3.05, 18.377], [8.963, 8.156, 19.755], [3.159, 2.642, 16.3], [6.503, 1.012, 15.162], [5.502, 4.581, 17.973], [9.191, 4.818, 15.411], [1.054, 7.967, 13.587]]}, "notes_on_the_results": {"known_limit": "Where our DFT code holds a lanthanide's 4f shell in the core, it uses pslibrary's PAW files with an added f projector. That projector was set by agreement with VASP, so a repeat in VASP isn't wholly independent. "}, "run_times": ["melt and quench of 2 cells with the learned potential PET-MAD, 64 runs (165 atoms): 3,005 to 5,240 s each on 4 vCPUs (AMD EPYC).", "r²SCAN relaxation in our DFT code, 128 runs (165 atoms): 149 to 958 s each on 16 vCPUs (AMD EPYC, Intel Xeon).", "HSE06 single point in our DFT code, 4 runs (165 atoms): 611 to 1,019 s each on 16 vCPUs (AMD EPYC, Intel Xeon)."]}